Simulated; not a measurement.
{"formula": "CuCoGaO4", "space_group": "Imma", "property": "electric field gradients and quadrupole couplings", "method": {"name": "r²SCAN+U (U = 3 eV on Cu and 2.3 eV on Co)", "program": "dft", "known_error": "In our tests on 74 crystals, none a known magnet or with a U, 83 quadrupole couplings lay typically 10% from the measured ones, but small ones can be far off, and in four salts with nearly degenerate d orbitals Fe's Mössbauer splittings were mostly 1.6 to 3 times too large."}, "notes": ["The gradients are for atoms at rest. Vzz is the tensor's principal value of largest size. A coupling is the size of eQVzz/h, for the isotope's tabulated quadrupole moment Q (Stone, IAEA, INDC(NDS)-0833, 2021). A site's number counts its element's sites in the structure's order.", "The gradients are those of the magnetic state, whose order, uneven filling of the orbitals or slight distortion can give a site a gradient or an asymmetry that the structure's symmetry forbids. Where it makes a site's atoms differ, the largest is given. An NQR line leaves out the hyperfine field of that order, which would split it.", "The remaining notes are on the crystal's structure and ground state.", "In our tests on ten oxides and oxychlorides of divalent Cu, the gap in r²SCAN with a U missed measured ones by 0.4 eV on average, and was from 1.0 too narrow to 0.4 too wide.", "r²SCAN+U can choose the wrong magnetic order, or give one to a crystal that really has none.", "Where Cu is beyond divalent, the gap and the moments can be false: r²SCAN with a U gave both to LaCuO₃, whose films are paramagnetic metals (Wang et al., arXiv:2504.07369, 2025)."], "caution": "The crystal's structure or ground state is in some doubt; see the notes after the results.", "structure": {"cell": {"a": 5.87, "b": 5.873, "c": 8.319}, "sites": [["Cu", "4c", 0.25, 0.25, 0.25], ["Co", "4e", 0, 0.25, 0.6248], ["Ga", "4a", 0, 0, 0], ["O", "8h", 0, 0.0193, 0.2378], ["O", "8i", 0.2257, 0.25, 0.0097]], "relaxed_in": "r²SCAN+U (U = 3 eV on Cu and 2.3 eV on Co)", "starting_structure": "a calculated one from the Alexandria database"}, "values": {"sites": {"Cu": {"Vzz_1e21_V_per_m2": -1.69, "asymmetry": 0.2, "Vzz_axis": "along c (towards a neighbouring O)", "isotope": "63Cu", "quadrupole_coupling_size_MHz": 8.97, "highest_NQR_line_MHz": 4.51}, "Co": {"Vzz_1e21_V_per_m2": -3.31, "asymmetry": 0.01, "isotope": "59Co", "quadrupole_coupling_size_MHz": 33.6, "highest_NQR_line_MHz": 7.2}, "Ga": {"Vzz_1e21_V_per_m2": -1.87, "asymmetry": 0.09, "isotope": "69Ga", "quadrupole_coupling_size_MHz": 7.73, "highest_NQR_line_MHz": 3.87}, "O1": {"Vzz_1e21_V_per_m2": -2.59, "asymmetry": 0.74, "isotope": "17O", "quadrupole_coupling_size_MHz": 1.6, "highest_NQR_line_MHz": 0.442}, "O2": {"Vzz_1e21_V_per_m2": 2.34, "asymmetry": 0.5, "isotope": "17O", "quadrupole_coupling_size_MHz": 1.45, "highest_NQR_line_MHz": 0.416}}}, "ground_state": {"method": "r²SCAN+U", "program": "dft", "energy_above_hull_meV_per_atom": 61, "magnetic_order": "antiferromagnetic"}, "notes_on_the_results": {"notes": ["By Löwdin's projections, Cu's d orbitals hold 9.09 electrons, and dxy + dx²−y² − (dxz + dyz)/2 − dz² is −0.04, with z along the axis of Vzz. These counts move charge from anions to cations, so they compare only between sites with like neighbours, and to about 0.03 electron. A positive imbalance makes Vzz more positive, but uneven p orbitals, which aren't counted, often outweigh it.", "The remaining notes are on the crystal's structure and ground state.", "The electrons with a U may settle in several states, and this is the lowest that a search found in this cell."]}, "run_times": {"this_property": ["r²SCAN+U single point with electric field gradients (28 atoms, 288 k-points, spin-polarised): 94 s on 16 vCPUs (AMD EPYC).", "r²SCAN+U single point (28 atoms, 288 k-points, spin-polarised): 82 s on 16 vCPUs (AMD EPYC).", "Together these used 47 vCPU-minutes."]}}